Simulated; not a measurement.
{"material": "amorphous SiO₂/largely crystalline HfO₂ with an oxide layer of 50% Ag and 50% Lu, at 10.9×10¹⁴ cations/cm²", "family": "thinner and thicker dipole layers between amorphous silica and largely crystalline hafnia", "design": {"dopant": "Lu", "codopant": "Ag", "share": 50, "cations": 12}, "added_cations_1e14_per_cm2": {"Ag": 5.44, "Lu": 5.44}, "method": "Learned potentials made this structure. NEP89 quenched the two films, and PET-MAD relaxed them, and then, with every mass set to 25 u, melted the middle of the stack at 5000 K, held it at 3200 K for 4.5 ps, cooled it to 1400 K in 9 ps and then to 100 K, and relaxed it. r²SCAN at 500 eV (PAW, Γ point, dipole correction) then relaxed it for up to 12 steps, towards 0.12 eV/Å. Atoms tagged 0 stayed where the potentials put them, and those tagged 2 moved as one body. The undoped stacks' and crystalline oxides' values were calculated beforehand in the DFT code, with the same PAW files. A threshold shift is the vacuum step of a blank, which is the same stack with a layer of HfO₂, less this stack's. The blank's layer has as many cations as this one. What HSE06 adds to the blank is taken from a blank with eight. No cell was tested for whether bonds still join the silica to the hafnia.", "check_against_measurements": "At this dose the method failed its check. With La, Al and Y, mean shifts from the blank were 0.37 V off, where predicting no shift gives 0.29, though the three came out in the measured order. From the stack with no layer, which wasn't the check's zero, they were 0.20 V off. The measured values were interpolated or scaled from other doses, and the other elements and quantities are unchecked at this one. No measured shift was compared for Ag. No measured shift was compared for Lu.", "limits": "There is no silicon channel, gate metal or fixed charge, and the layer was put at the interface by hand. The potentials have no explicit long-range electrostatics. PET-MAD's energies favour large dipoles more than r²SCAN's do, so it probably exaggerates differences between layers. The slab's free faces can set its gap. The melt's height is fixed by an assumed volume for each oxide, which the added thickness mostly repeats.", "note": "This is one small glass. Its step scatters from glass to glass by 0.6 to 1.2 V, depending on the layer, so only the mean of many is a prediction. A state's shares are as the DFT code divides it among the atoms, and another division would give other shares.", "zero_of_the_shifts": "The blank only adds HfO₂ to HfO₂, which should shift nothing, yet its vacuum step lies 0.41 ± 0.05 V from that of the stack with no layer, for an unknown cause. So the zero of these shifts is unsure by about that much, and those from the blank were mostly more negative than the measured ones.", "threshold_shift_of_all_cells_V": {"mean": -1.001, "standard_error": 0.092, "cells": 122, "mean_from_the_stack_with_no_layer": -0.573}, "r2SCAN": {"vacuum_step_hafnia_less_silica_eV": -1.357, "slab_gap_eV": 1.85, "highest_filled_state_shares": {"O": 0.48, "Si": 0.0, "Hf": 0.03, "Lu": 0.02, "Ag": 0.48}, "lowest_empty_state_shares": {"O": 0.39, "Si": 0.02, "Hf": 0.02, "Lu": 0.06, "Ag": 0.5}, "threshold_shift_V": 0.121, "largest_force_left_eV_per_angstrom": 2.914, "dopants": {"Ag": {"effective_coordination_number": 2.67, "oxygen_bond_angstrom": 2.237, "share_of_its_oxygens_on_Si": 0.59, "share_of_its_oxygens_on_Hf": 0.41}, "Lu": {"effective_coordination_number": 5.46, "oxygen_bond_angstrom": 2.212, "share_of_its_oxygens_on_Si": 0.43, "share_of_its_oxygens_on_Hf": 0.61}}, "Si_O_Si_bridges": 42, "oxygens_on_one_Si": 12, "O_O_bonds": 0}, "structure_from_the_learned_potentials": {"cell_angstrom": [10.5, 10.5, 30.0], "elements": "O Si O O Si Si O O O O O Si O Si O Si O O Si O O O O Si Si O Si O Si O Si O O O Si Si O O Si O O O Si O Si O Si Si Si O O O Si Si O O O Si O O O O O O O Si O O O O O O O O O Hf Hf O O O O O O O O Hf O O O O O O O Hf O O O O O O Hf Hf O O O O Hf O Hf Hf O O O Hf Hf O O O O Hf O O O Hf O Hf O O O Hf Hf Hf O Hf O Hf O Hf Hf Hf Hf O O Hf O O Lu O Ag Lu O O Ag Lu O O O O O O Ag O Ag Ag Lu Lu Ag Lu", "tags": "100000110010011000101101101111001010101110010001001100001110001000001010212211122222122112221212211112211111122111121221112122222222221111221111111111111111111111111111", "positions_angstrom": [[8.334, 9.397, 9.732], [5.124, 1.172, 6.322], [5.323, 3.706, 8.66], [8.865, 1.651, 6.025], [7.66, 2.62, 6.544], [10.136, 1.412, 6.995], [9.851, 10.199, 12.046], [3.938, 0.501, 10.346], [8.237, 4.099, 6.292], [4.528, 6.225, 8.666], [3.63, 6.572, 12.221], [8.641, 9.618, 8.152], [7.549, 8.554, 5.301], [6.055, 9.781, 15.879], [3.228, 3.95, 12.669], [0.167, 6.698, 8.686], [8.772, 8.165, 7.45], [3.753, 8.69, 9.127], [2.918, 10.018, 9.514], [9.89, 0.076, 7.874], [10.047, 4.313, 10.153], [7.279, 0.286, 15.411], [0.75, 8.021, 7.89], [8.427, 6.825, 13.013], [1.001, 10.093, 12.061], [2.434, 0.303, 8.186], [7.197, 8.748, 10.69], [1.059, 1.282, 12.38], [2.97, 5.222, 11.676], [3.433, 4.538, 10.207], [5.025, 7.752, 8.711], [9.002, 6.321, 5.482], [6.137, 1.816, 10.392], [10.246, 2.674, 8.024], [9.79, 1.396, 12.176], [6.013, 2.256, 8.857], [1.716, 9.792, 10.618], [3.163, 4.462, 7.263], [0.026, 2.837, 9.652], [1.366, 5.419, 11.691], [8.91, 1.977, 13.343], [3.552, 1.296, 5.942], [1.809, 5.321, 6.961], [4.635, 1.324, 12.564], [9.44, 5.14, 6.51], [1.423, 5.681, 8.514], [2.34, 0.419, 6.576], [10.388, 5.551, 11.112], [8.935, 7.883, 5.842], [7.305, 10.165, 7.428], [10.314, 6.94, 10.226], [2.571, 1.265, 17.412], [4.047, 4.688, 8.655], [1.264, 8.144, 6.341], [5.156, 1.198, 7.96], [0.493, 4.634, 6.24], [6.193, 7.864, 9.803], [5.323, 0.711, 11.278], [9.603, 1.891, 10.641], [9.471, 5.82, 7.988], [0.996, 1.225, 6.171], [10.416, 8.448, 5.437], [9.326, 5.7, 12.293], [2.024, 6.709, 6.094], [6.22, 2.295, 5.832], [6.49, 9.203, 6.379], [7.465, 2.416, 8.148], [5.609, 8.139, 7.235], [7.788, 7.827, 11.865], [2.268, 9.375, 6.054], [1.564, 2.55, 9.935], [5.518, 10.246, 5.645], [4.479, 5.0, 24.649], [9.225, 8.322, 16.742], [6.964, 10.249, 22.882], [8.439, 3.249, 24.269], [9.846, 6.83, 20.503], [3.155, 1.617, 20.489], [5.853, 3.216, 18.806], [1.714, 3.246, 22.883], [4.481, 8.498, 24.646], [6.961, 3.25, 22.886], [9.686, 3.258, 22.681], [4.482, 1.499, 24.646], [4.216, 7.311, 18.879], [5.849, 5.0, 23.176], [4.439, 10.251, 22.689], [3.042, 5.02, 20.562], [8.319, 6.224, 19.228], [1.714, 6.746, 22.885], [2.039, 1.494, 24.696], [9.734, 1.501, 24.635], [0.703, 3.026, 19.023], [0.6, 4.996, 23.168], [5.568, 2.834, 15.957], [7.293, 8.5, 24.697], [2.038, 4.994, 24.698], [0.494, 1.314, 21.018], [0.871, 6.66, 19.163], [5.68, 1.612, 21.044], [1.614, 1.04, 19.112], [0.603, 8.495, 23.166], [4.435, 6.751, 22.691], [5.634, 5.074, 20.913], [6.417, 6.374, 17.461], [7.822, 10.149, 19.226], [8.795, 10.274, 17.215], [6.0, 8.5, 14.891], [7.35, 4.717, 18.201], [0.604, 1.495, 23.165], [7.294, 1.498, 24.696], [5.408, 8.511, 20.908], [6.782, 9.107, 17.2], [9.86, 3.014, 20.6], [4.411, 3.302, 20.386], [2.039, 8.497, 24.697], [8.291, 3.463, 19.519], [6.963, 6.749, 22.887], [1.716, 10.246, 22.88], [1.801, 4.757, 18.951], [8.409, 8.297, 20.686], [8.498, 1.415, 20.903], [9.732, 5.001, 24.642], [9.438, 10.073, 20.594], [9.734, 8.498, 24.637], [8.44, 6.747, 24.27], [4.434, 3.254, 22.691], [9.686, 6.75, 22.681], [7.292, 4.999, 24.699], [3.184, 3.245, 24.275], [8.44, 10.247, 24.267], [5.851, 1.498, 23.175], [9.69, 10.25, 22.681], [3.186, 10.245, 24.272], [3.43, 3.436, 18.592], [7.139, 1.62, 19.425], [2.397, 5.698, 17.355], [4.361, 6.565, 20.651], [3.186, 6.745, 24.275], [5.852, 8.499, 23.174], [4.312, 10.418, 20.47], [5.249, 0.611, 18.788], [0.144, 4.914, 20.993], [4.453, 1.886, 17.391], [1.551, 9.304, 13.319], [6.288, 9.914, 11.414], [2.828, 2.235, 11.538], [10.052, 0.241, 15.806], [3.062, 7.271, 14.416], [0.209, 8.889, 15.161], [2.711, 9.746, 19.479], [9.221, 7.725, 14.086], [4.443, 5.742, 16.683], [6.916, 8.075, 19.133], [4.716, 0.142, 16.131], [8.132, 4.346, 16.492], [0.371, 8.554, 21.076], [2.017, 8.31, 16.052], [7.879, 1.656, 17.499], [10.376, 10.457, 18.739], [7.939, 9.945, 13.478], [7.322, 6.084, 13.934], [4.485, 3.586, 14.356], [5.407, 6.296, 13.205], [7.554, 7.247, 15.84], [7.696, 2.47, 15.505], [3.162, 10.197, 14.656], [2.3, 7.854, 18.069]]}, "structure_after_r2SCAN": {"cell_angstrom": [10.5, 10.5, 30.0], "elements": "O Si O O Si Si O O O O O Si O Si O Si O O Si O O O O Si Si O Si O Si O Si O O O Si Si O O Si O O O Si O Si O Si Si Si O O O Si Si O O O Si O O O O O O O Si O O O O O O O O O Hf Hf O O O O O O O O Hf O O O O O O O Hf O O O O O O Hf Hf O O O O Hf O Hf Hf O O O Hf Hf O O O O Hf O O O Hf O Hf O O O Hf Hf Hf O Hf O Hf O Hf Hf Hf Hf O O Hf O O Lu O Ag Lu O O Ag Lu O O O O O O Ag O Ag Ag Lu Lu Ag Lu", "tags": "100000110010011000101101101111001010101110010001001100001110001000001010212211122222122112221212211112211111122111121221112122222222221111221111111111111111111111111111", "positions_angstrom": [[8.351, 9.4, 9.73], [5.124, 1.172, 6.322], [5.323, 3.706, 8.66], [8.865, 1.651, 6.025], [7.66, 2.62, 6.544], [10.136, 1.412, 6.995], [9.965, 10.193, 12.021], [3.95, 0.473, 10.355], [8.237, 4.099, 6.292], [4.528, 6.225, 8.666], [3.799, 6.652, 11.929], [8.641, 9.618, 8.152], [7.549, 8.554, 5.301], [6.623, 9.94, 15.597], [3.285, 4.054, 12.67], [0.167, 6.698, 8.686], [8.772, 8.165, 7.45], [3.753, 8.69, 9.127], [2.932, 10.015, 9.498], [9.89, 0.076, 7.874], [10.135, 4.284, 10.101], [7.946, 0.465, 15.196], [0.75, 8.021, 7.89], [8.509, 6.747, 12.933], [1.087, 9.874, 11.998], [2.434, 0.303, 8.186], [7.222, 8.702, 10.658], [1.306, 1.069, 12.341], [3.045, 5.278, 11.617], [3.438, 4.488, 10.18], [5.025, 7.752, 8.711], [9.002, 6.321, 5.482], [6.199, 1.75, 10.354], [10.246, 2.674, 8.024], [10.107, 1.359, 12.144], [6.013, 2.256, 8.857], [1.708, 9.697, 10.505], [3.163, 4.462, 7.263], [0.131, 2.803, 9.631], [1.438, 5.465, 11.669], [9.44, 2.185, 13.308], [3.552, 1.296, 5.942], [1.809, 5.321, 6.961], [4.743, 1.397, 12.503], [9.44, 5.14, 6.51], [1.423, 5.681, 8.514], [2.34, 0.419, 6.576], [10.464, 5.512, 11.073], [8.935, 7.883, 5.842], [7.305, 10.165, 7.428], [10.321, 6.921, 10.224], [3.432, 1.795, 16.775], [4.047, 4.688, 8.655], [1.264, 8.144, 6.341], [5.156, 1.198, 7.96], [0.493, 4.634, 6.24], [6.226, 7.826, 9.767], [5.358, 0.676, 11.25], [9.763, 1.842, 10.639], [9.471, 5.82, 7.988], [0.996, 1.225, 6.171], [10.416, 8.448, 5.437], [9.375, 5.574, 12.252], [2.024, 6.709, 6.094], [6.22, 2.295, 5.832], [6.49, 9.203, 6.379], [7.465, 2.416, 8.148], [5.609, 8.139, 7.235], [7.886, 7.735, 11.765], [2.268, 9.375, 6.054], [1.662, 2.514, 9.92], [5.518, 10.246, 5.645], [5.747, 5.21, 24.015], [9.69, 8.363, 16.622], [8.232, 10.459, 22.247], [9.706, 3.46, 23.634], [10.936, 7.035, 19.933], [4.327, 1.831, 20.114], [6.888, 3.4, 18.225], [2.982, 3.456, 22.248], [5.749, 8.708, 24.012], [8.229, 3.46, 22.252], [10.954, 3.468, 22.047], [5.75, 1.709, 24.012], [3.899, 7.128, 18.659], [7.117, 5.21, 22.542], [5.707, 10.461, 22.055], [4.34, 5.17, 20.168], [9.245, 6.522, 19.005], [2.982, 6.956, 22.251], [3.307, 1.704, 24.062], [11.002, 1.711, 24.0], [1.833, 3.434, 18.505], [1.868, 5.207, 22.534], [6.362, 3.105, 15.37], [8.561, 8.71, 24.063], [3.306, 5.204, 24.064], [1.665, 1.62, 20.409], [1.462, 6.746, 18.274], [6.93, 1.788, 20.46], [2.813, 1.562, 18.65], [1.871, 8.705, 22.531], [5.703, 6.962, 22.056], [6.926, 5.222, 20.209], [6.769, 6.766, 17.92], [9.101, 10.479, 18.544], [9.44, 10.441, 16.485], [6.524, 8.615, 14.641], [8.027, 5.134, 18.173], [1.872, 1.706, 22.53], [8.562, 1.708, 24.062], [6.478, 8.702, 20.097], [7.365, 9.259, 16.892], [11.004, 3.371, 19.983], [5.483, 3.533, 19.903], [3.307, 8.707, 24.062], [9.32, 3.786, 19.039], [8.231, 6.959, 22.252], [2.984, 10.457, 22.245], [3.01, 5.266, 18.243], [9.667, 8.698, 20.263], [9.729, 1.672, 20.246], [11.0, 5.212, 24.008], [10.72, 10.387, 19.937], [11.002, 8.708, 24.003], [9.708, 6.958, 23.635], [5.702, 3.465, 22.057], [10.954, 6.96, 22.046], [8.56, 5.209, 24.065], [4.452, 3.455, 23.641], [9.708, 10.458, 23.632], [7.119, 1.709, 22.54], [10.957, 10.46, 22.046], [4.454, 10.455, 23.638], [4.439, 3.551, 18.179], [8.301, 1.928, 18.831], [3.193, 5.324, 16.326], [5.604, 6.762, 19.876], [4.454, 6.955, 23.641], [7.12, 8.71, 22.54], [5.55, 10.709, 19.872], [6.439, 0.923, 18.205], [1.33, 5.213, 20.452], [5.426, 2.159, 16.842], [1.515, 8.78, 13.019], [6.282, 9.843, 11.386], [2.975, 2.298, 11.562], [10.904, -0.126, 15.17], [3.697, 7.727, 14.196], [0.779, 8.309, 15.002], [3.965, 10.217, 18.849], [9.382, 7.568, 14.014], [5.054, 6.508, 16.257], [8.198, 8.438, 18.717], [5.359, 0.375, 15.758], [8.441, 5.113, 16.23], [1.717, 8.726, 20.267], [2.607, 8.436, 16.035], [9.141, 2.023, 16.894], [11.82, 10.54, 18.154], [8.057, 9.912, 13.201], [7.38, 6.048, 13.838], [4.731, 3.9, 14.252], [5.555, 6.267, 12.91], [7.926, 7.201, 15.753], [8.421, 2.989, 15.107], [2.405, 11.006, 15.621], [2.502, 8.727, 18.152]]}, "run_times": ["melt and quench of 2 cells with the learned potential PET-MAD, 64 runs (168 atoms): 2,308 to 5,326 s each on 4 vCPUs (AMD EPYC, Intel Xeon).", "r²SCAN relaxation, 125 runs (168 atoms): 147 to 1,434 s each on 16 vCPUs (AMD EPYC, Intel Xeon).", "HSE06 single point, 4 runs (168 atoms): 546 to 1,213 s each on 16 vCPUs (AMD EPYC, Intel Xeon)."]}